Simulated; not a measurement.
{"reaction": "[VO₂Cl(OH)]⁻ + H₂O + e⁻ ⇌ [VOCl(OH)₃]²⁻", "what": "Reduction of V(V) with 1 × chloride, at a net charge of −1, to V(IV), with no proton", "ligand": {"name": "chloride", "as_a_neutral_molecule": "HCl", "SMILES_without_its_movable_protons,_and_with_its_donors_numbered": "[Cl-:1]"}, "about": "An equilibrium in water at 25 °C and infinite dilution, of the sort that decides what wet etches, cleans and polishes dissolve and keep in solution. A complex here has one central atom, and is given in its lowest form found, with whatever number of bound waters that has. Ions and ligands are crossed to fill series, so many of these species would really precipitate, polymerise or react further, or form too slowly to be seen, and none of that is considered.", "series": ["Reduction of M(V) with 1 × chloride, at a net charge of −1, to M(IV), with no proton", "Reduction of V(V) with 1 × L, at a net charge of −1, to V(IV), with no proton", "Reduction of V(V) with n × chloride, at a net charge of −1, to V(IV), with no proton", "Reduction of V(V) with 1 × chloride, at a net charge of q, to V(IV), with no proton"], "method": {"solvent": "There are two models of the water, both inside a continuum. The fuller one gives each solute 12 explicit outer waters, beyond any that are bound to its centre. The other has no outer waters. The continuum has no hydrogen bonds, and hydrates small or highly charged ions too weakly, so without outer waters a reaction that neutralises charge is often too favourable by many powers of ten.", "structures": "The learned potential OrbMol-v2, with a cheap continuum and corrections from DFT, searched the number of bound waters, the donors, the protons' places, the shape and the conformation. The lowest forms were then relaxed in B3LYP-D4 by PySCF, in C-PCM water with SMD's radii, with def2-SVP on H to F, def2-TZVP on heavier atoms (less the main groups' f functions), and diffuse functions on N, chalcogens and halogens. They were ranked by their free energy in ωB97M-V, the main method, less 8 kJ/mol for each bound water, which is our estimate of its gain from outer waters. The lowest was given outer waters, as were any close second and any likely form with one or two more bound waters, which may last only among outer ones. The lowest of those was then taken, by that method and the potential's vibrations, or by DFT's own where those were in doubt. It's used in every method. The model with no outer waters uses the form from which that cluster was begun, which needn't be its own lowest. Except under its clusters, a species is described below as it is with no outer waters.", "outer_waters": "The learned potential searched about 250 arrangements of the outer waters on that form, and B3LYP-D4 relaxed the whole of the likeliest cluster in which the solute keeps its protons and ligands. Its vibrations are from one-sided differences of DFT's forces, less the potential's estimate of their anharmonic error. A solute X has the chemical potential of X(H₂O)₁₂, less that of (H₂O)₁₂ at a twelfth of the liquid's concentration. One minimum so stands for the liquid's many arrangements. Bound waters may come off as it relaxes, which leaves more than 12 outer ones, and those further ones are subtracted at water's own chemical potential. The solute's conformation isn't searched again among the waters, so it may keep an inner hydrogen bond that they would really open. A free ligand, or an ion with only water's ligands, usually has the mean of two or three independent searches. Any CCSD(T) value with outer waters is ωB97M-V's, plus what CCSD(T) changes in the reaction without them, in which each proton is for this counted as H₃O⁺ less H₂O. There is none if a species has another form among the waters.", "free_energies": "All methods share the terms for nuclear motion: a rigid rotor with B3LYP-D4's unscaled harmonic vibrations, from differences of its forces, with Grimme's free-rotor entropy for modes under about 100 cm⁻¹. Small imaginary wavenumbers, which waters' nearly free turns often give, count as real. The terms include the spin's multiplicity and the symmetry number, which for a complex and its clusters is that of its donors on the nearest ideal polyhedron, halved if it's chiral and its ligand isn't. A linear complex has the whole molecule's, if that is larger. Other forms, conformers and orbital degeneracy aren't counted. Solutes are at 1 mol/L, and water is the pure liquid.", "stand_ins": "So it searched again, with a closed-shell element standing in for the centre, for the forms and outer waters of [VO₂Cl(OH)]⁻, and for the forms and outer waters of [VOCl(OH)₃]²⁻. DFT relaxed both results with the real element, and the second was taken if it was clearly lower or a new form.", "energies": "Final energies are single points by PySCF, in the def2-TZVPD basis with density fitting, in SMD's continuum of water at 25 °C, with SMD18's radii for Br and I and at least 2 Å for each metal. Elements past Kr have def2's scalar-relativistic core potentials, and there is no other relativity, no spin–orbit coupling and no counterpoise correction. The second continuum is C-PCM, with 1.2 times the van der Waals radii (1.32 Å for H, and at least 2.4 Å for metals) and no surface tensions. The values in a vacuum are on the same structures. There most ions with two or more negative charges don't bind their last electrons, which only the basis holds in. Open shells are unrestricted. Several fillings of the centre's open shell were tried where its levels lie close.", "water": "With outer waters, a water molecule's chemical potential is the step from (H₂O)₁₂ to (H₂O)₁₃, by the means of about 16 searches of each. Without them, it's that of one molecule in the continuum, at 55.34 mol/L.", "protons": "With outer waters, the proton's chemical potential is calculated, as the step from (H₂O)₁₂ to H⁺(H₂O)₁₂. Without them it isn't calculated: its hydration free energy is −1112.5 kJ/mol, which Tissandier and colleagues derived from measurements (as given by Kelly, Cramer and Truhlar, J. Phys. Chem. B 111, 408).", "electrons": "The electron is at the standard hydrogen electrode, with H₂ gas at 1 bar calculated in the same method.", "properties": "Charges, spins and Wiberg's bond orders are of ωB97M-V's orbitals in SMD, in intrinsic atomic orbitals that are built on the free atoms' Hartree–Fock orbitals. The frontier levels are that calculation's too, where the lowest empty one is often a diffuse state, and the dipole is about the centre of mass.", "tests": "Of 464 species that were searched again with twice the starts, 13 came out over 14 kJ/mol lower with outer waters, which is 2.5 powers of ten in a constant, and 13 as much higher. The largest fall was 25 kJ/mol. Of 925 searches of outer waters on ions that had several, 1 ended over 25 kJ/mol above their middle one, or the lower of two. Such a stray is left out, but wouldn't be noticed in a complex with a ligand, which nearly always has only one. In 189 reactions with no outer waters, ωB97M-V/def2-QZVPPD was 2.9 kJ/mol from the main method on average (4.2% of their free energies' mean size). In 189 reactions with no outer waters, ωB97M-V by Psi4 was 0.9 kJ/mol from the main method on average (1.3% of their free energies' mean size).", "runs": "The runs below include those on rival forms, whose warnings needn't apply to the forms that are used."}, "results": [{"model": "with 12 outer waters", "equation": "[VO₂Cl(OH)]⁻ + H₂O + e⁻ ⇌ [VOCl(OH)₃]²⁻", "known_error": "Against 76 potentials that were measured, or follow from measured constants, ωB97M-V's values with 12 outer waters were 0.20 V off on average (34% of their mean size), with a mean error of +0.12. The other methods' average misses were: PBE0-D3(BJ) 0.19, r²SCAN-D4 0.31, CCSD(T) 0.08 (on 12). Between like-charged cases that differ only in the ion or the ligand, the 104 changes were off by 35% of their measured mean size, and 96% of the 83 of 0.2 V or more had the right sign. Within one oxidation state, the 46 changes were off by 14% of their measured mean size, and 100% of the 35 of 0.2 V or more had the right sign. The check of ωB97M-V, whose marks were 0.3 V, 50% and 85%, was passed. For the 4 with this case's charges, the mean error was +0.44. For the 6 with this ligand, the mean error was +0.02, with a standard deviation of 0.19. Too few have this ion to give an error for those.", "scatter": "Independent searches of one solute's outer waters scatter by about 6 kJ/mol, which here is a standard deviation of about 0.08 in the value.", "standard potential against the hydrogen electrode, in V": {"ωB97M-V": 0.28, "PBE0-D3(BJ)": 0.1, "r²SCAN-D4": -0.39}, "agreement": "The 3 methods differ in sign, and span 0.67, or 239% of ωB97M-V's value. They share the structures and the model of the water, whose errors aren't in that spread."}, {"model": "with no outer waters", "equation": "[VO₂Cl(OH)]⁻ + H₂O + e⁻ ⇌ [VOCl(OH)₃]²⁻", "known_error": "Against 76 potentials that were measured, or follow from measured constants, ωB97M-V's values with no outer waters were 0.47 V off on average (83% of their mean size), with a mean error of +0.43. The other methods' average misses were: PBE0-D3(BJ) 0.36, r²SCAN-D4 0.27, LC-ωPBE-D3(BJ) 0.44, CCSD(T) 0.29 (on 12). Between like-charged cases that differ only in the ion or the ligand, the 104 changes were off by 29% of their measured mean size, and 99% of the 83 of 0.2 V or more had the right sign. Within one oxidation state, the 46 changes were off by 18% of their measured mean size, and 100% of the 35 of 0.2 V or more had the right sign. The check of ωB97M-V, whose marks were 0.3 V, 50% and 85%, was missed. For the 4 with this case's charges, the mean error was +0.18. For the 6 with this ligand, the mean error was +0.51, with a standard deviation of 0.38. Too few have this ion to give an error for those.", "standard potential against the hydrogen electrode, in V": {"ωB97M-V": -0.02, "PBE0-D3(BJ)": -0.37, "r²SCAN-D4": -0.76, "LC-ωPBE-D3(BJ)": -0.24}, "agreement": "The 4 methods agree in sign, and span 0.74. They share the structures and the model of the water, whose errors aren't in that spread.", "in_another_continuum": {"ωB97M-V in C-PCM": -0.18}}], "free_energy's_parts_kJ_per_mol, with H₂ as the reductant": {"ωB97M-V energy in a vacuum": 1699.7, "ωB97M-V SMD solvation": -593.2, "the protons' cited hydration": -1112.5, "B3LYP-D4 nuclear motion, with spin and symmetry": 7.9, "total with no outer waters": 1.9, "ωB97M-V change to the model with outer waters": -29.1, "total with 12 outer waters": -27.1}, "species": [{"species": "[VO₂Cl(OH)]⁻", "spin": "singlet", "coordination_number": 4, "shape": "tetrahedral", "bonds_to_the_centre": [{"donor": "Cl", "B3LYP-D4_lengths_Å": [2.257], "ωB97M-V_bond_orders": [0.66]}, {"donor": "O", "B3LYP-D4_lengths_Å": [1.619, 1.622], "ωB97M-V_bond_orders": [1.75, 1.74]}, {"donor": "OH", "B3LYP-D4_lengths_Å": [1.808], "ωB97M-V_bond_orders": [0.83]}], "ωB97M-V_charges_e": {"V": 1.32, "Cl": -0.53, "O, on average": -0.69, "OH": -0.42}, "most_positive_proton": {"on": "O", "ωB97M-V_charge_e": 0.412, "B3LYP-D4_bond_length_Å": 0.972}, "ωB97M-V_levels_eV": {"highest filled": -10.34, "lowest empty": 0.336}, "ωB97M-V_dipole_D": 4.02, "ωB97M-V_SMD_solvation_energy_kJ_per_mol": -248.3, "B3LYP-D4_zero_point_energy_kJ_per_mol": 53.8, "symmetry_number": 1, "searched": {"relaxations by the learned potential": 528, "constitutions ranked by DFT": 19, "forms that DFT began to relax": 8}, "B3LYP-D4_harmonic_wavenumbers_cm⁻¹": "161 192 246 254 325 342 406 654 700 948 990 3769", "B3LYP-D4_atoms_Å": "V 0.000 0.000 0.000; Cl 1.790 -1.371 0.110; O -0.774 -0.055 1.420; O 0.513 1.509 -0.300; O -1.069 -0.535 -1.357; H -1.796 -1.146 -1.149", "its_clusters_with_outer_waters": [{"hydrogen_bonds_given_to_the_outer_waters": 1, "hydrogen_bonds_taken_from_them": 6, "ωB97M-V_charge_on_them_e": -0.18, "B3LYP-D4_bonds_to_the_centre_Å": {"Cl": [2.239], "O": [1.613, 1.642], "OH": [1.791]}, "ωB97M-V_chemical_potential_less_that_with_no_outer_waters_kJ_per_mol": 7.9}], "the_first_cluster's_B3LYP-D4_atoms_Å": "V 0.000 0.000 0.000; Cl 0.551 -0.521 2.107; O -1.498 0.597 -0.031; O 1.045 1.131 -0.569; O 0.067 -1.469 -1.021; H -0.815 -1.919 -1.224; O -2.355 -0.736 -3.833; H -2.344 0.166 -3.434; H -1.409 -0.896 -4.040; O 4.636 -0.668 -4.113; H 4.282 0.255 -3.982; H 5.394 -0.587 -4.711; O 4.634 -1.390 -1.383; H 4.767 -1.202 -2.337; H 3.830 -1.963 -1.367; O 3.654 1.770 -3.485; H 3.772 1.654 -2.510; H 2.677 1.794 -3.591; O 2.646 -2.500 -4.368; H 2.760 -3.098 -5.122; H 3.412 -1.872 -4.388; O -2.294 -2.436 -1.695; H -2.419 -1.855 -2.492; H -2.271 -3.341 -2.041; O 0.808 1.675 -3.343; H 0.945 1.583 -2.377; H 0.709 0.736 -3.637; O 0.428 -0.995 -3.806; H 1.183 -1.543 -4.127; H 0.383 -1.177 -2.844; O 3.830 1.186 -0.775; H 2.861 1.139 -0.630; H 4.109 0.247 -0.907; O -1.986 1.788 -2.634; H -1.895 1.473 -1.713; H -1.059 1.863 -2.948; O 2.365 -2.990 -1.597; H 1.563 -2.476 -1.359; H 2.404 -2.947 -2.576; O -0.006 3.766 -0.611; H -0.786 3.645 -1.173; H 0.381 2.867 -0.552"}, {"species": "[VOCl(OH)₃]²⁻", "spin": "doublet", "spins_tried": ["doublet"], "ωB97M-V_⟨S²⟩": 0.76, "coordination_number": 5, "shape": "distorted trigonal bipyramidal", "opposite_each_other": ["Cl and OH"], "bonds_to_the_centre": [{"donor": "Cl", "B3LYP-D4_lengths_Å": [2.52], "ωB97M-V_bond_orders": [0.37]}, {"donor": "O", "B3LYP-D4_lengths_Å": [1.634], "ωB97M-V_bond_orders": [1.76]}, {"donor": "OH", "B3LYP-D4_lengths_Å": [1.924, 1.924, 1.935], "ωB97M-V_bond_orders": [0.59, 0.59, 0.58]}], "ωB97M-V_charges_e": {"V": 1.36, "Cl": -0.73, "OH, on average": -0.62, "O": -0.77}, "ωB97M-V_spin_on_the_centre": 1.08, "most_positive_proton": {"on": "O", "ωB97M-V_charge_e": 0.367, "B3LYP-D4_bond_length_Å": 0.969}, "ωB97M-V_levels_eV": {"highest filled": -8.62, "lowest empty": 0.869}, "ωB97M-V_dipole_D": 3.64, "ωB97M-V_SMD_solvation_energy_kJ_per_mol": -872.3, "B3LYP-D4_zero_point_energy_kJ_per_mol": 113.2, "symmetry_number": 1, "searched": {"relaxations by the learned potential": 264, "constitutions ranked by DFT": 10, "forms that DFT began to relax": 12}, "B3LYP-D4_harmonic_wavenumbers_cm⁻¹": "80 160 192 206 236 254 273 289 333 405 409 471 536 550 734 740 764 930 3779 3782 3795", "B3LYP-D4_atoms_Å": "V 0.000 0.000 0.000; Cl 0.910 0.906 -2.169; O -0.609 0.059 1.836; O -1.574 1.020 -0.429; O 1.712 0.492 0.727; O -0.113 -1.578 -0.407; H -1.573 0.137 1.875; H -1.531 1.304 -1.355; H 2.325 0.688 0.003", "its_clusters_with_outer_waters": [{"hydrogen_bonds_given_to_the_outer_waters": 2, "hydrogen_bonds_taken_from_them": 8, "ωB97M-V_charge_on_them_e": -0.59, "B3LYP-D4_bonds_to_the_centre_Å": {"Cl": [2.494], "O": [1.622], "OH": [1.931, 1.939, 1.943]}, "ωB97M-V_chemical_potential_less_that_with_no_outer_waters_kJ_per_mol": -19.2}], "the_first_cluster's_B3LYP-D4_atoms_Å": "V 0.000 0.000 0.000; Cl 0.140 1.578 -1.926; O -0.305 -0.564 1.834; O -1.883 0.462 -0.032; O 1.600 0.829 0.692; O 0.316 -1.395 -0.765; H -1.140 -1.052 1.961; H -2.103 1.008 -0.801; H 2.149 1.271 0.017; O 1.110 -3.912 0.054; H 0.817 -3.003 -0.185; H 1.253 -3.904 1.031; O 1.005 2.971 2.331; H 0.319 2.555 2.898; H 1.243 2.234 1.718; O -3.326 0.898 2.219; H -2.824 0.800 1.365; H -2.638 1.189 2.853; O 3.498 -4.385 -1.200; H 2.631 -4.228 -0.747; H 3.459 -5.309 -1.489; O 1.606 -4.014 2.780; H 0.908 -4.508 3.237; H 1.543 -3.090 3.143; O 3.405 0.058 2.492; H 3.612 0.856 3.001; H 2.730 0.356 1.813; O 3.179 2.199 -1.407; H 3.299 3.122 -1.135; H 2.273 2.168 -1.781; O -2.918 -1.800 2.542; H -3.098 -2.146 3.429; H -3.196 -0.850 2.559; O -0.905 1.373 3.619; H -0.572 0.990 4.460; H -0.647 0.689 2.941; O 1.402 -1.443 3.631; H 0.739 -1.134 2.940; H 2.222 -0.964 3.362; O -3.295 -1.897 -0.272; H -2.786 -1.049 -0.266; H -3.302 -2.136 0.674; O 0.290 -0.065 5.729; H 0.760 -0.591 5.032; H 0.990 0.421 6.191"}], "run_times": ["a search by a learned potential (OrbMol-v2, with a cheap continuum), with single points by B3LYP-D4 in C-PCM water in PySCF, 2 runs (3 to 12 atoms): 18 to 85 s each on 8 vCPUs (AMD EPYC).", "relaxation of the likeliest forms by B3LYP-D4 in C-PCM water, in PySCF, 3 runs (3 to 9 atoms): 17 to 93 s each on 4 vCPUs (AMD EPYC, Intel Xeon).", "a search by a learned potential (OrbMol-v2, with a cheap continuum), with single points and forces by B3LYP-D4 in C-PCM water in PySCF, 2 runs (12 to 15 atoms): 159 to 170 s each on 8 vCPUs (AMD EPYC).", "a search by a learned potential (OrbMol-v2, with a cheap continuum and a closed-shell stand-in for the centre), with single points by B3LYP-D4 in C-PCM water in PySCF (12 atoms): 74 s on 8 vCPUs (AMD EPYC).", "a search by a learned potential (OrbMol-v2, with a cheap continuum and a closed-shell stand-in for the centre), with single points and forces by B3LYP-D4 in C-PCM water in PySCF, 2 runs (12 to 15 atoms): 145 to 252 s each on 8 vCPUs (Intel Xeon).", "vibrations by B3LYP-D4 in C-PCM water, in PySCF, 4 runs (2 to 9 atoms): 5 to 250 s each on 4 vCPUs (AMD EPYC).", "def2-TZVPD single points in PySCF, in four functionals in SMD water, and in ωB97M-V also in C-PCM and a vacuum, 6 runs (2 to 9 atoms): 5 to 330 s each on 4 vCPUs (AMD EPYC, Intel Xeon).", "a search for forms with more bound waters by a learned potential (OrbMol-v2, with a cheap continuum), with single points by B3LYP-D4 in C-PCM water in PySCF, 2 runs (12 atoms): 44 to 57 s each on 8 vCPUs (AMD EPYC).", "a search of outer waters by a learned potential (OrbMol-v2, with a cheap continuum), 2 runs (42 to 45 atoms): 850 to 904 s each on 32 vCPUs (AMD EPYC).", "relaxation with outer waters by B3LYP-D4 in C-PCM water, in PySCF, 4 runs (42 to 45 atoms): 624 to 1,466 s each on 16 vCPUs (AMD EPYC, Intel Xeon).", "a search of outer waters by a learned potential (OrbMol-v2, with a cheap continuum), with a closed-shell stand-in for the centre, 2 runs (42 to 45 atoms): 670 to 769 s each on 32 vCPUs (AMD EPYC).", "vibrations with outer waters by B3LYP-D4 in C-PCM water, in PySCF, 3 runs (42 to 45 atoms): 1,665 to 2,027 s each on 32 vCPUs (AMD EPYC).", "def2-TZVPD single points in PySCF, in three functionals in SMD water, 2 runs (42 to 45 atoms): 841 to 1,106 s each on 16 vCPUs (AMD EPYC).", "relaxation of the likeliest forms by B3LYP-D4 in C-PCM water, in PySCF, 2 runs (12 atoms): 390 to 466 s each on 8 vCPUs (AMD EPYC, Intel Xeon).", "relaxation by B3LYP-D4 in C-PCM water, in PySCF (2 atoms): 17 s on 4 vCPUs (AMD EPYC)."]}